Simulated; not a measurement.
{"formula": "MgSe2", "space_group": "Pa-3", "property": "point defect", "of": {"defect": "I on Se's site"}, "method": {"name": "r²SCAN supercell at one k-point, searched from several starting structures in PBEsol, corrected for its size, and set against HSE06's band edges", "program": "VASP 6.6.1, with our DFT code for the band edges and the permittivity, and pydefect 0.10.1 for the correction"}, "notes": ["Charges from +1 to −1 were calculated, in a supercell of 48 atoms whose images lie 11.2 Å apart. There, at one mean-value k-point, away from Γ, VASP relaxed eleven defect structures with PBEsol, and then, with r²SCAN, the best at each charge that the defect held. A relaxation stops, often at its first step in the second functional, once it is predicted to gain under 4 meV more in the first or 8 meV in the second, and that gain is counted. One that runs out of steps may have up to 50 meV left. The size correction (after Kumagai and Oba) uses a static permittivity of 10.1.", "I₂ is taken as no richer than at 1000 K and 1 bar, and all else is at 0 K.", "The remaining notes are on the crystal's structure and ground state.", "The gap in r²SCAN is typically 20 to 30% too narrow, by our tests."], "caution": "Some of these results are doubtful; see the notes after them.", "values": {"host_band_gap_eV": 2.64, "stable_charges": [1, 0, -1], "transition_levels": [{"charges": "+1/0", "above_valence_band_eV": 0.94, "below_conduction_band_eV": 1.7}, {"charges": "0/-1", "above_valence_band_eV": 1.66, "below_conduction_band_eV": 0.97}], "formation_energy_with_fermi_level_at_valence_band_top_eV": {"+1": 1.15, "0": 2.08, "-1": 3.75}, "formation_energy_with_fermi_level_in_mid_gap_eV": 2.08, "growth_for_these_energies": {"favours_the_defect": "most", "chemical_potentials_from_elements_at_0_K_eV": {"I": -1.06, "Se": -0.04}, "in_equilibrium_with": ["I₂ gas at 1000 K and 1 bar", "solid MgSe from the Materials Project"]}, "unpaired_electrons": {"+1": 0, "0": 1, "-1": 0}, "capture_of_a_carrier": {"charge_before": -1, "captures": "hole", "zero_phonon_line_eV": 1.66, "relaxation_energy_eV": 0.52, "mean_phonon_energy_meV": 21, "huang_rhys_factor": 24.3, "classical_barrier_to_nonradiative_capture_eV": 0.63, "emission_peak_if_radiative_eV": 1.14, "emission_width_at_300_K_eV": 0.4}}, "structure": {"cell": {"a": 6.473}, "sites": [["Mg", "4a", 0, 0, 0], ["Se", "8c", 0.394, 0.394, 0.394]], "relaxed_in": "r²SCAN", "starting_structure": "a calculated one from the Materials Project"}, "ground_state": {"method": "r²SCAN", "program": "our DFT code", "energy_above_hull_meV_per_atom": 0, "magnetic_order": "none"}, "notes_on_the_results": {"notes": ["Aligned by the mean electrostatic potential, HSE06's valence-band top lies 0.34 eV below r²SCAN's, and its conduction-band bottom 0.23 eV above r²SCAN's, whose gap is 2.07 eV with the supercell's settings. Unless it is said below, a deep level stays put while those edges move, so its depth changes by that edge's shift.", "At a charge of +1, it has 1 Se at 2.57 Å and 3 Mg at 2.99 Å, where Se had 1 Se at 2.38 Å and 3 Mg at 2.73 Å. At a charge of 0, with one unpaired electron and 86% of the atoms' spin on one Se and one I, it has 3 Mg at 2.87 Å and 1 Se at 2.96 Å, where Se had 1 Se at 2.38 Å and 3 Mg at 2.73 Å. At a charge of −1, it has 3 Mg at 2.79 Å and 1 Se at 3.36 Å, where Se had 1 Se at 2.38 Å and 3 Mg at 2.73 Å, and lies 0.3 Å off the site.", "At a charge of −1 the defect can capture a hole from the valence-band top, which frees 1.66 eV. The atoms then move, by 4.0 amu^½ Å in mass-weighted distance, and give 0.52 eV to phonons, so the emission peaks at 1.14 eV. Of that relaxation, 0.09 eV is the correction for the cell's size, mostly for the ions' polarisation beyond it. The motion and its forces are only those within the cell. By the forces that set off that motion, the phonons' mean energy is 21 meV, and so the Huang–Rhys factor is 24. That makes the band 0.25 eV wide at half its height in the cold, and 0.40 eV at 300 K. The two states' parabolas cross 0.63 eV up, which is the classical barrier to capture without light. Any error in HSE06's gap passes into these energies. Stiff modes rule the phonons' mean energy, so the Huang–Rhys factor is a lower bound. In our tests in GaN, this method's emission peaks were 0.15 to 0.9 eV too low.", "Only the nearest neighbours are listed, so longer bonds may be left out. HSE06 often makes so wide a gap too narrow, by a few tenths of an eV or, in the widest, by over 2 eV, so levels may lie further from one edge or both than is given, and one just inside the true gap may be missed. The edges' error also passes into the formation energies of charged states, and of those with a shallow or localised carrier."], "on_the_method": {"known_error": "Twenty donors' levels were 0.15 eV from measured ones on average, but the seven deeper than 0.1 eV were 0.4 off and the worst 1.4; formation energies were 0.5 eV off for Schottky and Frenkel pairs, nearly all in halides, and a like calculation of neutral oxygen vacancies was 0.8 eV off."}}, "run_times": {"this_property": ["Our DFT code, r²SCAN single point (12 atoms, 32 k-points): 5 s on 4 vCPUs (AMD EPYC).", "Our DFT code, HSE06 single point with band energies (12 atoms, 32 k-points, bands at 2 k-points): 33 s on 16 vCPUs (AMD EPYC).", "Our DFT code, r²SCAN single point with band energies (12 atoms, 5×5×5 k-mesh, bands at 4 k-points): 9 s on 4 vCPUs (AMD EPYC).", "Our DFT code, r²SCAN DFPT Γ-point phonons, permittivity and Born charges with their ground state (12 atoms, 54 k-points, further k-points of its own for the field's response): 22 s on 16 vCPUs (AMD EPYC).", "pydefect, finite-size charge corrections, 11 runs: 2 to 4 s each on 4 vCPUs (AMD EPYC), summing to 27 s.", "Its runs, timed or not, include those on the perfect crystal, and any on an element, but not those behind its hull of competing phases."]}}